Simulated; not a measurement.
{"series": "A free film of polar orthorhombic (Pca2₁) Hf0.5Zr0.5O2 with (100) faces, 6 layers of cations thick, bare", "what_changes": "the strain", "about": "These values are gathered from the members' own records, and the series may have further members that aren't given here. A pair of members is compared in the methods that have both. The methods disagree on it if two put it in opposite orders, each by more than any stated margin, and it's otherwise too close to tell if one is within that margin. Signs are counted likewise. A percentage is null where the mean size is within the margin. Agreement between methods doesn't show that they're right.", "quantities": [{"quantity": "the mean surface energy of its two faces, in J/m²", "methods_and_checks": ["Single points, in VASP unless another code is named, on r²SCAN+rVV10 structures that the learned potential PET-MAD searched, at 0 K with static nuclei. One-shot HSE06 is HSE06's energy and levels on r²SCAN+rVV10's orbitals, without self-consistency. r²SCAN+rVV10's bare surface energies, as means over Wulff shapes, against 17 measured on oxides, nearly all by calorimetry on powders: 28% off on average (our mark is 25%), and 7 are too large in size; the changes between them are 79% off (mark 50%), and 37 of 49 go the right way. This missed our marks. The measurements disagree too: monoclinic ZrO2 has 3.45 J/m² by its heat of solution (Radha et al., 2009), and 1.93 by that of adsorbing water (Drazin and Castro, 2015). r²SCAN+rVV10's shifts of the outer atoms, against 18 from diffraction on TiO2, Al2O3, MgO and ZnO: 64% off on average (our mark is 40%), and 12 are too large in size; 16 of 18 have the right sign. This missed our marks. A search with twice the effort, from another seed, found a lower form, by over 0.02 J/m², in 0 of 40 bare films that keep their phase. The largest gain was 0.00 J/m², or 0% of their mean surface energy. The records give the forms so found, but a film with no such start may have missed as much."], "members": [{"member": "at -3% biaxial strain", "r²SCAN+rVV10": 1.952, "r²SCAN": 1.657, "PBEsol": 1.599, "LDA": 1.892, "one-shot HSE06": 1.489, "HSE06": 1.484}, {"member": "at -1.5% biaxial strain", "r²SCAN+rVV10": 1.905, "r²SCAN": 1.623, "PBEsol": 1.564, "LDA": 1.848, "one-shot HSE06": 1.464, "HSE06": 1.461}, {"member": "at its crystal's own lattice", "note": "A film that we count as having left this phase is 0.04 J/m² lower in r²SCAN+rVV10.", "r²SCAN+rVV10": 1.874, "r²SCAN": 1.602, "PBEsol": 1.544, "LDA": 1.822, "one-shot HSE06": 1.452, "HSE06": 1.449}, {"member": "at +1.5% biaxial strain", "note": "A film that we count as having left this phase is 0.15 J/m² lower in r²SCAN+rVV10. Any faces with which it leaves its phase are passed over, so its faces needn't be those that it has at other thicknesses.", "r²SCAN+rVV10": 1.851, "r²SCAN": 1.587, "PBEsol": 1.531, "LDA": 1.806, "one-shot HSE06": 1.443, "HSE06": 1.441}, {"member": "at +3% biaxial strain", "note": "A film that we count as having left this phase is 0.46 J/m² lower in r²SCAN+rVV10. Any faces with which it leaves its phase are passed over, so its faces needn't be those that it has at other thicknesses.", "r²SCAN+rVV10": 2.004, "r²SCAN": 1.734, "PBEsol": 1.622, "LDA": 1.868, "one-shot HSE06": 1.542, "HSE06": 1.538}, {"member": "with its lattice free", "note": "It has left its phase, as it was cut."}], "agreement": {"margin": 0.02, "all methods": {"on_each_member's_sign": {"agree": 5, "disagree": 0}, "on_each_pair's_order": {"agree": 5, "disagree": 1, "too_close_to_tell": 4}}, "r²SCAN against r²SCAN+rVV10": {"on_each_member's_sign": {"agree": 5, "disagree": 0}, "on_each_pair's_order": {"agree": 9, "disagree": 0, "too_close_to_tell": 1}, "mean_difference": -0.277, "mean_absolute_difference_as_percent_of_the_mean_size": 14.4, "mean_absolute_difference_in_changes_between_members_as_percent_of_their_mean_size": 19.3}, "PBEsol against r²SCAN+rVV10": {"on_each_member's_sign": {"agree": 5, "disagree": 0}, "on_each_pair's_order": {"agree": 8, "disagree": 0, "too_close_to_tell": 2}, "mean_difference": -0.345, "mean_absolute_difference_as_percent_of_the_mean_size": 18.0, "mean_absolute_difference_in_changes_between_members_as_percent_of_their_mean_size": 38.3}, "LDA against r²SCAN+rVV10": {"on_each_member's_sign": {"agree": 5, "disagree": 0}, "on_each_pair's_order": {"agree": 7, "disagree": 1, "too_close_to_tell": 2}, "mean_difference": -0.07, "mean_absolute_difference_as_percent_of_the_mean_size": 3.7, "mean_absolute_difference_in_changes_between_members_as_percent_of_their_mean_size": 49.5}, "one-shot HSE06 against r²SCAN+rVV10": {"on_each_member's_sign": {"agree": 5, "disagree": 0}, "on_each_pair's_order": {"agree": 8, "disagree": 0, "too_close_to_tell": 2}, "mean_difference": -0.439, "mean_absolute_difference_as_percent_of_the_mean_size": 22.9, "mean_absolute_difference_in_changes_between_members_as_percent_of_their_mean_size": 39.1}, "HSE06 against r²SCAN+rVV10": {"on_each_member's_sign": {"agree": 5, "disagree": 0}, "on_each_pair's_order": {"agree": 7, "disagree": 0, "too_close_to_tell": 3}, "mean_difference": -0.443, "mean_absolute_difference_as_percent_of_the_mean_size": 23.1, "mean_absolute_difference_in_changes_between_members_as_percent_of_their_mean_size": 40.9}}}, {"quantity": "the film's energy over the compound's usual crystal, in meV per cation", "methods_and_checks": ["Single points, in VASP unless another code is named, on r²SCAN+rVV10 structures that the learned potential PET-MAD searched, at 0 K with static nuclei. One-shot HSE06 is HSE06's energy and levels on r²SCAN+rVV10's orbitals, without self-consistency. r²SCAN+rVV10's bare surface energies, as means over Wulff shapes, against 17 measured on oxides, nearly all by calorimetry on powders: 28% off on average (our mark is 25%), and 7 are too large in size; the changes between them are 79% off (mark 50%), and 37 of 49 go the right way. This missed our marks. The measurements disagree too: monoclinic ZrO2 has 3.45 J/m² by its heat of solution (Radha et al., 2009), and 1.93 by that of adsorbing water (Drazin and Castro, 2015). r²SCAN+rVV10's shifts of the outer atoms, against 18 from diffraction on TiO2, Al2O3, MgO and ZnO: 64% off on average (our mark is 40%), and 12 are too large in size; 16 of 18 have the right sign. This missed our marks. A search with twice the effort, from another seed, found a lower form, by over 0.02 J/m², in 0 of 40 bare films that keep their phase. The largest gain was 0.00 J/m², or 0% of their mean surface energy. The records give the forms so found, but a film with no such start may have missed as much."], "members": [{"member": "at -3% biaxial strain", "r²SCAN+rVV10": 604.4, "r²SCAN": 561.6, "PBEsol": 524.0, "LDA": 549.7, "one-shot HSE06": 522.7, "HSE06": 522.2}, {"member": "at -1.5% biaxial strain", "r²SCAN+rVV10": 549.3, "r²SCAN": 499.7, "PBEsol": 474.4, "LDA": 517.0, "one-shot HSE06": 464.8, "HSE06": 464.4}, {"member": "at its crystal's own lattice", "note": "A film that we count as having left this phase is 0.04 J/m² lower in r²SCAN+rVV10.", "r²SCAN+rVV10": 535.8, "r²SCAN": 479.6, "PBEsol": 464.7, "LDA": 526.6, "one-shot HSE06": 451.2, "HSE06": 450.8}, {"member": "at +1.5% biaxial strain", "note": "A film that we count as having left this phase is 0.15 J/m² lower in r²SCAN+rVV10. Any faces with which it leaves its phase are passed over, so its faces needn't be those that it has at other thicknesses.", "r²SCAN+rVV10": 565.6, "r²SCAN": 502.8, "PBEsol": 496.5, "LDA": 579.6, "one-shot HSE06": 482.3, "HSE06": 481.9}, {"member": "at +3% biaxial strain", "note": "A film that we count as having left this phase is 0.46 J/m² lower in r²SCAN+rVV10. Any faces with which it leaves its phase are passed over, so its faces needn't be those that it has at other thicknesses.", "r²SCAN+rVV10": 686.5, "r²SCAN": 614.2, "PBEsol": 597.3, "LDA": 695.6, "one-shot HSE06": 587.5, "HSE06": 586.5}, {"member": "with its lattice free", "note": "It has left its phase, as it was cut.", "r²SCAN+rVV10": 399.9, "r²SCAN": 335.7, "PBEsol": 314.6, "LDA": 382.3, "one-shot HSE06": 295.3, "HSE06": 294.9}], "agreement": {"margin": 3.0, "all methods": {"on_each_member's_sign": {"agree": 6, "disagree": 0}, "on_each_pair's_order": {"agree": 13, "disagree": 2}}, "r²SCAN against r²SCAN+rVV10": {"on_each_member's_sign": {"agree": 6, "disagree": 0}, "on_each_pair's_order": {"agree": 15, "disagree": 0}, "mean_difference": -58.0, "mean_absolute_difference_as_percent_of_the_mean_size": 10.4, "mean_absolute_difference_in_changes_between_members_as_percent_of_their_mean_size": 12.0}, "PBEsol against r²SCAN+rVV10": {"on_each_member's_sign": {"agree": 6, "disagree": 0}, "on_each_pair's_order": {"agree": 15, "disagree": 0}, "mean_difference": -78.3, "mean_absolute_difference_as_percent_of_the_mean_size": 14.1, "mean_absolute_difference_in_changes_between_members_as_percent_of_their_mean_size": 9.0}, "LDA against r²SCAN+rVV10": {"on_each_member's_sign": {"agree": 6, "disagree": 0}, "on_each_pair's_order": {"agree": 13, "disagree": 2}, "mean_difference": -15.1, "mean_absolute_difference_as_percent_of_the_mean_size": 4.1, "mean_absolute_difference_in_changes_between_members_as_percent_of_their_mean_size": 28.8}, "one-shot HSE06 against r²SCAN+rVV10": {"on_each_member's_sign": {"agree": 6, "disagree": 0}, "on_each_pair's_order": {"agree": 15, "disagree": 0}, "mean_difference": -89.6, "mean_absolute_difference_as_percent_of_the_mean_size": 16.1, "mean_absolute_difference_in_changes_between_members_as_percent_of_their_mean_size": 9.8}, "HSE06 against r²SCAN+rVV10": {"on_each_member's_sign": {"agree": 6, "disagree": 0}, "on_each_pair's_order": {"agree": 15, "disagree": 0}, "mean_difference": -90.1, "mean_absolute_difference_as_percent_of_the_mean_size": 16.2, "mean_absolute_difference_in_changes_between_members_as_percent_of_their_mean_size": 9.8}}}, {"quantity": "the film's gap, in eV", "methods_and_checks": ["Single points, in VASP unless another code is named, on r²SCAN+rVV10 structures that the learned potential PET-MAD searched, at 0 K with static nuclei. One-shot HSE06 is HSE06's energy and levels on r²SCAN+rVV10's orbitals, without self-consistency. The crystals' ionisation energies in HSE06, one-shot or self-consistent, against 9 from photoemission on oxides and GaN: 7% off on average (our mark is 10%), and 3 are too large in size; the changes between them are 71% off (mark 50%), and 24 of 27 go the right way. This missed our marks. A search with twice the effort, from another seed, found a lower form, by over 0.02 J/m², in 0 of 40 bare films that keep their phase. The largest gain was 0.00 J/m², or 0% of their mean surface energy. The records give the forms so found, but a film with no such start may have missed as much. One-shot gaps are wider than self-consistent ones by 10% in TiO2, 32% in CeO2, and within 5% of them in our other compounds that had both."], "members": [{"member": "at -3% biaxial strain", "r²SCAN+rVV10": 4.07, "one-shot HSE06": 5.29, "HSE06": 5.2}, {"member": "at -1.5% biaxial strain", "r²SCAN+rVV10": 3.98, "one-shot HSE06": 5.21, "HSE06": 5.11}, {"member": "at its crystal's own lattice", "note": "A film that we count as having left this phase is 0.04 J/m² lower in r²SCAN+rVV10.", "r²SCAN+rVV10": 3.88, "one-shot HSE06": 5.12, "HSE06": 5.01}, {"member": "at +1.5% biaxial strain", "note": "A film that we count as having left this phase is 0.15 J/m² lower in r²SCAN+rVV10. Any faces with which it leaves its phase are passed over, so its faces needn't be those that it has at other thicknesses.", "r²SCAN+rVV10": 3.83, "one-shot HSE06": 5.07, "HSE06": 4.95}, {"member": "at +3% biaxial strain", "note": "A film that we count as having left this phase is 0.46 J/m² lower in r²SCAN+rVV10. Any faces with which it leaves its phase are passed over, so its faces needn't be those that it has at other thicknesses.", "r²SCAN+rVV10": 3.87, "one-shot HSE06": 5.07, "HSE06": 4.91}, {"member": "with its lattice free", "note": "It has left its phase, as it was cut.", "r²SCAN+rVV10": 4.81, "one-shot HSE06": 6.09, "HSE06": 5.97}], "agreement": {"margin": 0.05, "all methods": {"on_each_member's_sign": {"agree": 6, "disagree": 0}, "on_each_pair's_order": {"agree": 12, "disagree": 0, "too_close_to_tell": 3}}, "one-shot HSE06 against r²SCAN+rVV10": {"on_each_member's_sign": {"agree": 6, "disagree": 0}, "on_each_pair's_order": {"agree": 12, "disagree": 0, "too_close_to_tell": 3}, "mean_difference": 1.24, "mean_absolute_difference_as_percent_of_the_mean_size": 30.3, "mean_absolute_difference_in_changes_between_members_as_percent_of_their_mean_size": 8.4}, "HSE06 against r²SCAN+rVV10": {"on_each_member's_sign": {"agree": 6, "disagree": 0}, "on_each_pair's_order": {"agree": 12, "disagree": 0, "too_close_to_tell": 3}, "mean_difference": 1.12, "mean_absolute_difference_as_percent_of_the_mean_size": 27.5, "mean_absolute_difference_in_changes_between_members_as_percent_of_their_mean_size": 11.3}}}, {"quantity": "the crystal's ionisation energy through the film's faces, as their mean, in eV", "methods_and_checks": ["Single points, in VASP unless another code is named, on r²SCAN+rVV10 structures that the learned potential PET-MAD searched, at 0 K with static nuclei. One-shot HSE06 is HSE06's energy and levels on r²SCAN+rVV10's orbitals, without self-consistency. The crystals' ionisation energies in HSE06, one-shot or self-consistent, against 9 from photoemission on oxides and GaN: 7% off on average (our mark is 10%), and 3 are too large in size; the changes between them are 71% off (mark 50%), and 24 of 27 go the right way. This missed our marks. A search with twice the effort, from another seed, found a lower form, by over 0.02 J/m², in 0 of 40 bare films that keep their phase. The largest gain was 0.00 J/m², or 0% of their mean surface energy. The records give the forms so found, but a film with no such start may have missed as much. One-shot gaps are wider than self-consistent ones by 10% in TiO2, 32% in CeO2, and within 5% of them in our other compounds that had both."], "members": [{"member": "at -3% biaxial strain", "r²SCAN+rVV10": 8.06, "one-shot HSE06": 8.8, "HSE06": 8.82}, {"member": "at -1.5% biaxial strain", "r²SCAN+rVV10": 7.99, "one-shot HSE06": 8.74, "HSE06": 8.75}, {"member": "at its crystal's own lattice", "note": "A film that we count as having left this phase is 0.04 J/m² lower in r²SCAN+rVV10.", "r²SCAN+rVV10": 7.88, "one-shot HSE06": 8.64, "HSE06": 8.63}, {"member": "at +1.5% biaxial strain", "note": "A film that we count as having left this phase is 0.15 J/m² lower in r²SCAN+rVV10. Any faces with which it leaves its phase are passed over, so its faces needn't be those that it has at other thicknesses.", "r²SCAN+rVV10": 7.78, "one-shot HSE06": 8.53, "HSE06": 8.53}, {"member": "at +3% biaxial strain", "note": "A film that we count as having left this phase is 0.46 J/m² lower in r²SCAN+rVV10. Any faces with which it leaves its phase are passed over, so its faces needn't be those that it has at other thicknesses.", "r²SCAN+rVV10": 7.48, "one-shot HSE06": 8.22, "HSE06": 8.21}, {"member": "with its lattice free", "note": "It has left its phase, as it was cut."}], "agreement": {"margin": 0.05, "all methods": {"on_each_member's_sign": {"agree": 5, "disagree": 0}, "on_each_pair's_order": {"agree": 10, "disagree": 0}}, "one-shot HSE06 against r²SCAN+rVV10": {"on_each_member's_sign": {"agree": 5, "disagree": 0}, "on_each_pair's_order": {"agree": 10, "disagree": 0}, "mean_difference": 0.748, "mean_absolute_difference_as_percent_of_the_mean_size": 9.5, "mean_absolute_difference_in_changes_between_members_as_percent_of_their_mean_size": 3.6}, "HSE06 against r²SCAN+rVV10": {"on_each_member's_sign": {"agree": 5, "disagree": 0}, "on_each_pair's_order": {"agree": 10, "disagree": 0}, "mean_difference": 0.75, "mean_absolute_difference_as_percent_of_the_mean_size": 9.6, "mean_absolute_difference_in_changes_between_members_as_percent_of_their_mean_size": 5.1}}}, {"quantity": "the mean surface stress, in N/m", "methods_and_checks": ["Single points, in VASP unless another code is named, on r²SCAN+rVV10 structures that the learned potential PET-MAD searched, at 0 K with static nuclei. One-shot HSE06 is HSE06's energy and levels on r²SCAN+rVV10's orbitals, without self-consistency. It hasn't been checked against measurements. A search with twice the effort, from another seed, found a lower form, by over 0.02 J/m², in 0 of 40 bare films that keep their phase. The largest gain was 0.00 J/m², or 0% of their mean surface energy. The records give the forms so found, but a film with no such start may have missed as much."], "members": [{"member": "at -3% biaxial strain", "r²SCAN+rVV10": 0.11}, {"member": "at -1.5% biaxial strain", "r²SCAN+rVV10": 0.6}, {"member": "at its crystal's own lattice", "note": "A film that we count as having left this phase is 0.04 J/m² lower in r²SCAN+rVV10.", "r²SCAN+rVV10": 0.98}, {"member": "at +1.5% biaxial strain", "note": "A film that we count as having left this phase is 0.15 J/m² lower in r²SCAN+rVV10. Any faces with which it leaves its phase are passed over, so its faces needn't be those that it has at other thicknesses.", "r²SCAN+rVV10": 1.16}, {"member": "at +3% biaxial strain", "note": "A film that we count as having left this phase is 0.46 J/m² lower in r²SCAN+rVV10. Any faces with which it leaves its phase are passed over, so its faces needn't be those that it has at other thicknesses.", "r²SCAN+rVV10": -3.25}]}, {"quantity": "the vacuum's level beside the polarisation's negative face, over that beside its positive one, in eV", "methods_and_checks": ["Single points, in VASP unless another code is named, on r²SCAN+rVV10 structures that the learned potential PET-MAD searched, at 0 K with static nuclei. One-shot HSE06 is HSE06's energy and levels on r²SCAN+rVV10's orbitals, without self-consistency. It hasn't been checked against measurements. A search with twice the effort, from another seed, found a lower form, by over 0.02 J/m², in 0 of 40 bare films that keep their phase. The largest gain was 0.00 J/m², or 0% of their mean surface energy. The records give the forms so found, but a film with no such start may have missed as much."], "members": [{"member": "at -3% biaxial strain", "r²SCAN+rVV10": 0.18, "r²SCAN": 0.18, "PBEsol": 0.16, "LDA": 0.15}, {"member": "at -1.5% biaxial strain", "r²SCAN+rVV10": 0.2, "r²SCAN": 0.2, "PBEsol": 0.18, "LDA": 0.17}, {"member": "at its crystal's own lattice", "note": "A film that we count as having left this phase is 0.04 J/m² lower in r²SCAN+rVV10.", "r²SCAN+rVV10": 0.2, "r²SCAN": 0.2, "PBEsol": 0.18, "LDA": 0.18}, {"member": "at +1.5% biaxial strain", "note": "A film that we count as having left this phase is 0.15 J/m² lower in r²SCAN+rVV10. Any faces with which it leaves its phase are passed over, so its faces needn't be those that it has at other thicknesses.", "r²SCAN+rVV10": 0.17, "r²SCAN": 0.17, "PBEsol": 0.16, "LDA": 0.16}, {"member": "at +3% biaxial strain", "note": "A film that we count as having left this phase is 0.46 J/m² lower in r²SCAN+rVV10. Any faces with which it leaves its phase are passed over, so its faces needn't be those that it has at other thicknesses.", "r²SCAN+rVV10": 0.43, "r²SCAN": 0.43, "PBEsol": 0.43, "LDA": 0.43}, {"member": "with its lattice free", "note": "It has left its phase, as it was cut.", "r²SCAN+rVV10": 0.0, "r²SCAN": 0.0, "PBEsol": 0.0, "LDA": 0.0}], "agreement": {"margin": 0.05, "all methods": {"on_each_member's_sign": {"agree": 5, "disagree": 0, "too_close_to_tell": 1}, "on_each_pair's_order": {"agree": 9, "disagree": 0, "too_close_to_tell": 6}}, "r²SCAN against r²SCAN+rVV10": {"on_each_member's_sign": {"agree": 5, "disagree": 0, "too_close_to_tell": 1}, "on_each_pair's_order": {"agree": 9, "disagree": 0, "too_close_to_tell": 6}, "mean_difference": 0.0, "mean_absolute_difference_as_percent_of_the_mean_size": 0.0, "mean_absolute_difference_in_changes_between_members_as_percent_of_their_mean_size": 0.0}, "PBEsol against r²SCAN+rVV10": {"on_each_member's_sign": {"agree": 5, "disagree": 0, "too_close_to_tell": 1}, "on_each_pair's_order": {"agree": 9, "disagree": 0, "too_close_to_tell": 6}, "mean_difference": -0.0117, "mean_absolute_difference_as_percent_of_the_mean_size": 5.9, "mean_absolute_difference_in_changes_between_members_as_percent_of_their_mean_size": 7.5}, "LDA against r²SCAN+rVV10": {"on_each_member's_sign": {"agree": 5, "disagree": 0, "too_close_to_tell": 1}, "on_each_pair's_order": {"agree": 9, "disagree": 0, "too_close_to_tell": 6}, "mean_difference": -0.015, "mean_absolute_difference_as_percent_of_the_mean_size": 7.6, "mean_absolute_difference_in_changes_between_members_as_percent_of_their_mean_size": 11.1}}}, {"quantity": "the polar shift in the film's middle, as a percentage of the crystal's", "methods_and_checks": ["Single points, in VASP unless another code is named, on r²SCAN+rVV10 structures that the learned potential PET-MAD searched, at 0 K with static nuclei. One-shot HSE06 is HSE06's energy and levels on r²SCAN+rVV10's orbitals, without self-consistency. It hasn't been checked against measurements. A search with twice the effort, from another seed, found a lower form, by over 0.02 J/m², in 0 of 40 bare films that keep their phase. The largest gain was 0.00 J/m², or 0% of their mean surface energy. The records give the forms so found, but a film with no such start may have missed as much."], "members": [{"member": "at -3% biaxial strain", "r²SCAN+rVV10": 88.0}, {"member": "at -1.5% biaxial strain", "r²SCAN+rVV10": 86.0}, {"member": "at its crystal's own lattice", "note": "A film that we count as having left this phase is 0.04 J/m² lower in r²SCAN+rVV10.", "r²SCAN+rVV10": 84.0}, {"member": "at +1.5% biaxial strain", "note": "A film that we count as having left this phase is 0.15 J/m² lower in r²SCAN+rVV10. Any faces with which it leaves its phase are passed over, so its faces needn't be those that it has at other thicknesses.", "r²SCAN+rVV10": 82.0}, {"member": "at +3% biaxial strain", "note": "A film that we count as having left this phase is 0.46 J/m² lower in r²SCAN+rVV10. Any faces with which it leaves its phase are passed over, so its faces needn't be those that it has at other thicknesses.", "r²SCAN+rVV10": 80.0}, {"member": "with its lattice free", "note": "It has left its phase, as it was cut."}]}]}